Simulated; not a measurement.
{"property": "XPS core-level shifts at a defect", "host": "α-Al₂O₃", "formula": "Al2O3", "space_group": "R-3c", "defect": "Hf on a site of Al", "symbol": "Hf_Al(+1)", "charge": 1, "series": ["Core-level shifts of the host's atoms around a guest on a site of Al in α-Al₂O₃"], "method": "Every value is calculated by DFT, and not measured, in the plane-wave PAW program VASP 6.6.1. The cell has 190 sites, on a lattice from r²SCAN in our DFT code, with one mean-value k-point, a cutoff of 410 eV and the PAW files Al_GW, Hf_sv_GW and O. The start is the lowest state of this charge in an earlier search of many sites, shapes and spins, in r²SCAN and HSE06. Its relaxation is in the meta-GGA r²SCAN, as a closed shell. That state's bonds, charges and core levels are used to choose at most three atoms, within 5.5 Å of the defect. On that structure, r²SCAN, the screened hybrid HSE06 and the GGA PBEsol give each one's binding energy as the difference of two total energies (ΔSCF), without and with a whole core hole. Its electron leaves the cell, the valence electrons relax, and the atoms and the other core electrons are held. The hole has no spin, and there is no spin–orbit coupling. Such an energy holds a constant of the PAW file, so only its shift is given, from a reference in the same supercell. Our own code aligns each cell with the perfect one by its far atoms' core levels, and takes out the potential of a charged defect's images, as Kumagai and Oba's point charges (Phys. Rev. B 89, 195205) in the crystal's calculated static permittivity. Bader charges are from critic2, with the smooth valence density summed in the whole density's basins, so they can differ from all-electron ones. The warm-ups start from neutral atoms' density, which in a charged cell draws a harmless warning from VASP's mixer (BRMIX).", "definitions": "A positive shift is to a higher binding energy. It's that between two peaks of one sample, with one Fermi level, in the limit of few defects. A defect that moves the Fermi level also moves all the peaks together, which isn't counted. A charged defect's own potential is counted, with no screening by free carriers or by a nearby defect of the other sign. The initial-state part is from the Kohn–Sham core level in the ground state, and the screening part is the rest, which is negative where the electrons screen the hole better than at the reference. The final state is the one that an SCF with a closed shell reached, and there are no satellites, widths or intensities. Few atoms lie beside a dilute defect, so a shift doesn't show that its peak could be seen. A small v is a vacancy.", "lab_check": "This method missed its lab check, whose mark was a mean miss of 25%. On 36 shifts of a host's atom with one or two known bonds changed, r²SCAN's mean miss was 0.63 eV, or 56% of the measured shifts' mean size (59% in HSE06 and 52% in PBEsol). Of the 34 that were measured at 0.3 eV or more, it gave 33 the right sign and 1 almost no shift, but it gave the smaller shift of Si–H in silicon the wrong sign. All are lines of O, C, Si, Ge or As, so no metal's line was checked, and none was measured at a lone defect in a bulk crystal. They are of the same bond at a surface, at an interface or in a film, where its strain, screening and charge differ. Our shift was too large in 13 of the 14 where our defect was charged (mostly O–H), and too small in 15 of the 22 where it was neutral. On 6 shifts between two forms of a guest, mostly in heavily doped or implanted samples, r²SCAN's mean miss was 2.55 eV (89%), with every sign right. Most of that miss is from two shifts in SiO₂ between forms of opposite charge, which it made about 2.5 times too large.", "known_error": "In our tests in r²SCAN, a cell about twice as large moved 35 shifts at 16 charged defects by a mean 0.02 eV (1.5% of their mean size) and at most 0.08, and 12 shifts at 6 neutral ones by a mean 0.04 eV (6%) and at most 0.15, at a deep defect in silicon. A cutoff of 600 eV with harder PAW files for the light elements moved 20 shifts by a mean 0.01 eV (0.7%). Like atoms' core levels in the perfect cells differ by up to 0.04 eV, and mostly by under 0.01, so a shift of under 0.1 eV means little. Searching 61 defects again, with three times the random moves, found a lower state at 7 of their 183 stable charges (4%).", "notes": ["Hf's own line isn't given, as this defect is the reference for Hf's other forms in this crystal.", "In our tests on a few gas molecules, the frozen core of this PAW file for Al put two Al 2p shifts a mean 0.15 eV (12%) off all-electron ΔSCF's in PySCF."], "lines": [{"line": "O 1s", "atom": "O2", "which": "the O whose bonds the defect changes most, or one of several such, which is on or near a site of its own, 2.0 Å from the nearest part of the defect", "neighbours_in_r²SCAN": "3 Al at 1.85 to 2.02 Å and 1 Hf at 1.97 Å", "Bader_charge_in_r²SCAN_e": -1.54, "against": "the line of O in the perfect crystal", "shift_eV": {"r²SCAN": 0.68, "HSE06": 0.7, "PBEsol": 0.66}, "agreement_between_methods": "The three methods agree on the sign. They span 0.04 eV, or 6% of their mean size.", "parts_in_r²SCAN_eV": {"initial_state": 0.9, "screening": -0.22}, "alignment_and_images_included_in_r²SCAN_eV": 0.42, "reference_sites_in_r²SCAN": [{"neighbours": "4 Al at 1.86 to 1.97 Å", "Bader_charge_e": -1.67}]}, {"line": "Al 2p", "atom": "Al8", "which": "of the Al at and around the defect, the one with the largest initial-state shift, which is on or near a site of its own, 2.8 Å from the nearest part of the defect", "neighbours_in_r²SCAN": "6 O at 1.83 to 2.02 Å", "Bader_charge_in_r²SCAN_e": 2.51, "against": "the line of Al in the perfect crystal", "shift_eV": {"r²SCAN": 0.53, "HSE06": 0.54, "PBEsol": 0.52}, "agreement_between_methods": "The three methods agree on the sign. They span 0.02 eV, or 4% of their mean size.", "parts_in_r²SCAN_eV": {"initial_state": 0.55, "screening": -0.02}, "alignment_and_images_included_in_r²SCAN_eV": 0.41, "reference_sites_in_r²SCAN": [{"neighbours": "6 O at 1.86 to 1.97 Å", "Bader_charge_e": 2.51}]}], "structure_in_r²SCAN": {"shape": "One Hf lies on a 6-fold site of Al, with 6 O at 1.97 to 2.12 Å.", "largest_force_eV_per_Å": 0.02, "triplet_above_the_closed_shell_at_this_structure_and_k_point_eV": 6.73, "nearest_and_most_shifted_atoms": {"columns": "atom, x, y and z (Å from the defect's middle), Bader charge (e), and initial-state shift (eV; Al 2p and O 1s) from its own site in the perfect crystal, or for one of the defect's own atoms from its reference", "rows": ["Hf1 0.000 0.000 0.000 +2.60 –", "O2 1.819 -0.101 0.761 -1.54 +0.90", "O3 -0.997 -1.525 0.761 -1.54 +0.90", "O4 -0.822 1.627 0.761 -1.54 +0.90", "O5 -1.506 -0.041 -1.487 -1.58 +0.71", "O6 0.789 -1.284 -1.487 -1.58 +0.71", "O7 0.718 1.325 -1.487 -1.58 +0.71", "Al8 0.000 0.000 -2.837 +2.51 +0.55", "Al9 2.468 -1.419 -0.622 +2.51 +0.51", "Al10 -0.005 2.847 -0.623 +2.51 +0.52", "Al11 -2.463 -1.428 -0.623 +2.51 +0.52", "O12 -3.095 -0.117 0.716 -1.67 +0.47", "O13 1.649 -2.622 0.716 -1.67 +0.47", "O14 1.446 2.739 0.716 -1.67 +0.47", "Al15 -2.452 1.399 1.611 +2.51 +0.38", "Al16 2.437 1.425 1.611 +2.51 +0.38"]}, "primitive_cell_Å": ["-4.7596 0.0000 0.0000", "2.3798 -4.1219 0.0000", "-2.3798 1.3740 4.3321"], "supercell_matrix": [[-2, -3, -1], [0, 2, -1], [3, 0, -1]], "nearest_image_Å": 12.7}, "run_times": ["r²SCAN relaxation in VASP, with core levels and a triplet's single point (190 atoms): 558 s on 16 vCPUs (AMD EPYC).", "r²SCAN relaxation of the perfect cell in VASP, with core levels and Bader charges (190 atoms): 284 s on 16 vCPUs (AMD EPYC).", "r²SCAN single point in VASP, and its Bader charges in critic2, 2 runs (190 atoms): 226 to 267 s each on 16 vCPUs (AMD EPYC).", "r²SCAN single points without a core hole and with each, in VASP, from a semilocal warm-up, 3 runs (190 atoms): 305 to 725 s each on 16 vCPUs (AMD EPYC).", "HSE06 single point without a core hole, in VASP, from a semilocal warm-up, 2 runs (190 atoms): 979 to 1,500 s each on 16 vCPUs (AMD EPYC).", "HSE06 single point with a core hole, in VASP, from a semilocal warm-up, 4 runs (190 atoms): 991 to 1,428 s each on 16 vCPUs (AMD EPYC, Intel Xeon).", "PBEsol single points without a core hole and with each, in VASP, from a semilocal warm-up, 3 runs (190 atoms): 177 to 433 s each on 16 vCPUs (AMD EPYC).", "PBEsol single point without a core hole, in VASP, from a semilocal warm-up (190 atoms): 63 s on 16 vCPUs (Intel Xeon)."]}